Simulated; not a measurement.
{"material": "amorphous SiO₂/largely crystalline HfO₂ with an oxide layer of 50% Hg and 50% La", "family": "dipole layers between amorphous silica and largely crystalline hafnia", "design": {"dopant": "La", "codopant": "Hg", "share": 50}, "added_cations_1e14_per_cm2": {"Hg": 3.63, "La": 3.63}, "method": "Learned potentials made this structure. NEP89 quenched the two films, and PET-MAD relaxed them, and then, with every mass set to 25 u, melted the middle of the stack at 5000 K, held it at 3200 K for 4.5 ps, cooled it to 1400 K in 9 ps and then to 100 K, and relaxed it. r²SCAN at 500 eV (PAW, Γ point, dipole correction) then relaxed it for up to 12 steps, towards 0.12 eV/Å. Atoms tagged 0 stayed where the potentials put them, and those tagged 2 moved as one body. The undoped stacks' and crystalline oxides' values were calculated beforehand in the DFT code, with the same PAW files. A threshold shift is the vacuum step of a blank, which is the same stack with a layer of HfO₂, less this stack's.", "check_against_measurements": "This method missed its check: for six elements, differences between mean shifts were 0.32 V off, where 0.25 was allowed and predicting no change gives 0.44. That supports a large change's direction, and not its size. The other quantities are unchecked. No measured shift was compared for Hg.", "limits": "There is no silicon channel, gate metal or fixed charge, and the layer was put at the interface by hand. The potentials have no explicit long-range electrostatics. PET-MAD's energies favour large dipoles more than r²SCAN's do, so it probably exaggerates differences between layers. The slab's free faces can set its gap. The melt's height is fixed by an assumed volume for each oxide, which the added thickness mostly repeats.", "note": "This is one small glass. Its step scatters from glass to glass by 0.6 to 1.2 V, depending on the layer, so only the mean of many is a prediction. A state's shares are as the DFT code divides it among the atoms, and another division would give other shares.", "zero_of_the_shifts": "The blank only adds HfO₂ to HfO₂, which should shift nothing, yet its vacuum step lies 0.26 ± 0.05 V from that of the stack with no layer, for an unknown cause. So the zero of these shifts is unsure by about that much, and those from the blank were mostly more negative than the measured ones.", "r2SCAN": {"vacuum_step_hafnia_less_silica_eV": -0.154, "slab_gap_eV": 2.651, "highest_filled_state_shares": {"O": 0.95, "Si": 0.0, "Hf": 0.05, "La": 0.0, "Hg": 0.0}, "lowest_empty_state_shares": {"O": 0.51, "Si": 0.02, "Hf": 0.05, "La": 0.03, "Hg": 0.39}, "threshold_shift_V": -1.542, "largest_force_left_eV_per_angstrom": 0.044, "dopants": {"Hg": {"effective_coordination_number": 2.08, "oxygen_bond_angstrom": 2.024, "share_of_its_oxygens_on_Si": 0.25, "share_of_its_oxygens_on_Hf": 0.62}, "La": {"effective_coordination_number": 4.61, "oxygen_bond_angstrom": 2.4, "share_of_its_oxygens_on_Si": 0.06, "share_of_its_oxygens_on_Hf": 0.82}}, "Si_O_Si_bridges": 47, "oxygens_on_one_Si": 3, "O_O_bonds": 0}, "structure_from_the_learned_potentials": {"cell_angstrom": [10.5, 10.5, 29.0], "elements": "O O O O O Si Si O O O O O O O Si O O Si O O O Si Si Si Si O O Si O O O Si O Si O O O O O O O Si O O O Si O Si O O Si Si O O Si O Si O O Si Si O O O Si O Si O O Si O Si O O O O Hf Hf O Hf Hf O O O O O O O O Hf O O Hf Hf O Hf O Hf Hf O O O Hf O Hf Hf O Hf O Hf O O O O Hf O Hf Hf O Hf O Hf O Hf O O O O O O O O O O O O O O O Hf Hf Hf O O La O La O O O O La O O O La Hg Hg O Hg Hg O", "tags": "000100001100000111100001011101001111100100100110101111101101001110011110211212212211111222212122211111211222112122121222111211122212112221212112111111111111111111", "positions_angstrom": [[8.595, 2.858, 5.054], [7.49, 2.323, 7.364], [4.572, 2.184, 7.648], [4.294, 6.585, 12.087], [8.938, 7.068, 8.305], [7.246, 3.088, 5.955], [4.482, 1.883, 6.059], [7.182, 4.684, 6.237], [7.755, 3.378, 11.714], [4.955, 0.253, 9.248], [0.291, 10.341, 7.718], [3.583, 8.041, 5.602], [9.866, 8.601, 6.012], [5.073, 6.066, 6.166], [10.054, 2.414, 5.656], [10.156, 4.71, 11.518], [2.035, 5.853, 11.861], [4.927, 1.898, 9.199], [2.554, 1.146, 12.359], [5.875, 2.416, 5.375], [7.478, 7.368, 6.204], [3.532, 6.531, 6.206], [8.811, 2.454, 8.286], [4.477, 8.134, 11.706], [6.568, 6.095, 6.74], [9.173, 3.489, 9.467], [2.476, 10.147, 10.179], [3.682, 2.274, 11.944], [2.935, 6.519, 7.726], [3.39, 4.999, 9.834], [10.207, 0.818, 5.318], [3.209, 9.513, 6.19], [3.804, 2.247, 10.321], [10.072, 8.852, 11.495], [8.66, 9.088, 12.285], [9.983, 2.09, 11.769], [8.888, 1.088, 9.165], [2.65, 5.409, 5.392], [6.499, 6.269, 8.362], [6.222, 2.812, 9.639], [4.184, 0.282, 5.814], [2.167, 3.931, 5.933], [0.964, 5.759, 9.422], [8.343, 9.506, 7.831], [10.048, 2.59, 7.266], [7.724, 6.595, 9.34], [5.042, 1.792, 12.699], [9.527, 10.202, 8.728], [7.607, 5.238, 10.2], [0.786, 3.398, 5.23], [3.666, 5.139, 11.466], [2.267, 10.172, 11.783], [10.005, 9.366, 9.996], [4.337, 8.37, 10.094], [0.666, 5.866, 11.015], [2.064, 4.099, 7.568], [3.746, 9.65, 9.264], [3.271, 9.021, 12.424], [1.741, 9.798, 5.594], [9.307, 3.399, 11.092], [8.673, 8.107, 7.036], [3.147, 9.31, 7.792], [10.462, 7.275, 11.503], [5.92, 8.651, 12.28], [7.408, 8.013, 12.041], [3.262, 2.797, 5.528], [2.335, 5.307, 8.638], [7.517, 7.761, 10.43], [1.084, 1.249, 15.276], [6.625, 4.017, 10.686], [7.741, 6.792, 13.006], [0.245, 10.005, 6.128], [3.988, 2.735, 23.88], [5.174, 2.746, 20.24], [6.789, 9.242, 16.649], [1.547, 2.734, 23.94], [9.346, 0.808, 19.768], [2.696, 4.484, 23.514], [9.196, 7.984, 21.926], [1.303, 9.402, 18.436], [0.108, 6.233, 22.416], [9.237, 9.739, 23.876], [4.837, 6.246, 20.105], [2.25, 4.543, 18.543], [7.838, 5.144, 17.953], [5.167, 9.726, 20.299], [2.687, 9.92, 19.795], [9.236, 2.738, 23.878], [6.795, 2.736, 23.933], [2.695, 0.984, 23.513], [6.476, 0.986, 22.115], [4.871, 8.246, 18.18], [7.942, 4.486, 23.507], [3.882, 4.277, 19.785], [1.546, 9.732, 23.939], [0.109, 2.736, 22.41], [9.199, 0.992, 21.922], [4.73, 8.552, 16.18], [3.969, 1.079, 19.718], [7.32, 7.66, 19.036], [10.028, 8.379, 18.008], [2.651, 2.646, 20.17], [2.695, 7.983, 23.516], [7.52, 0.907, 14.694], [1.187, 2.676, 18.703], [5.358, 6.236, 22.406], [6.472, 4.486, 22.116], [7.943, 7.985, 23.508], [10.224, 6.408, 20.137], [5.587, 1.7, 14.569], [3.948, 0.986, 21.928], [5.155, 0.686, 18.154], [6.796, 6.236, 23.931], [3.989, 9.738, 23.885], [9.088, 8.038, 19.862], [3.947, 7.99, 21.929], [3.763, 8.119, 19.863], [7.945, 0.986, 23.505], [1.224, 0.985, 22.124], [0.111, 9.734, 22.409], [3.545, 7.32, 15.158], [6.19, 6.216, 18.209], [2.614, 9.431, 16.81], [5.358, 2.736, 22.407], [7.959, 1.107, 18.243], [0.224, 0.705, 18.222], [10.345, 2.538, 20.209], [1.222, 4.486, 22.128], [1.548, 6.233, 23.946], [3.991, 6.236, 23.882], [10.499, 9.633, 20.272], [6.796, 9.737, 23.934], [5.702, 6.628, 16.328], [2.123, 7.544, 18.887], [9.193, 4.492, 21.923], [3.944, 4.49, 21.926], [9.237, 6.235, 23.887], [7.958, 9.854, 20.026], [1.224, 7.98, 22.127], [6.491, 9.812, 18.604], [5.357, 9.737, 22.41], [2.865, 0.832, 16.085], [10.348, 8.367, 15.076], [6.474, 7.987, 22.117], [4.044, 4.891, 15.888], [4.923, 4.591, 18.041], [9.052, 9.773, 16.038], [3.216, 3.774, 12.371], [6.05, 3.712, 14.846], [0.791, 9.634, 12.26], [2.715, 1.543, 17.918], [0.391, 5.88, 17.959], [5.324, 4.548, 11.411], [1.554, 5.278, 15.341], [3.909, 2.466, 15.454], [1.539, 7.328, 14.087], [7.826, 3.143, 18.011], [1.049, 3.3, 15.203], [10.459, 3.676, 17.506], [8.776, 1.44, 13.232], [6.871, 5.236, 13.865], [4.586, 10.427, 15.202]]}, "structure_after_r2SCAN": {"cell_angstrom": [10.5, 10.5, 29.0], "elements": "O O O O O Si Si O O O O O O O Si O O Si O O O Si Si Si Si O O Si O O O Si O Si O O O O O O O Si O O O Si O Si O O Si Si O O Si O Si O O Si Si O O O Si O Si O O Si O Si O O O O Hf Hf O Hf Hf O O O O O O O O Hf O O Hf Hf O Hf O Hf Hf O O O Hf O Hf Hf O Hf O Hf O O O O Hf O Hf Hf O Hf O Hf O Hf O O O O O O O O O O O O O O O Hf Hf Hf O O La O La O O O O La O O O La Hg Hg O Hg Hg O", "tags": "000100001100000111100001011101001111100100100110101111101101001110011110211212212211111222212122211111211222112122121222111211122212112221212112111111111111111111", "positions_angstrom": [[8.595, 2.858, 5.054], [7.49, 2.323, 7.364], [4.572, 2.184, 7.648], [4.33, 6.573, 11.979], [8.938, 7.068, 8.305], [7.246, 3.088, 5.955], [4.482, 1.883, 6.059], [7.182, 4.684, 6.237], [7.808, 3.345, 11.671], [4.993, 0.248, 9.224], [0.291, 10.341, 7.718], [3.583, 8.041, 5.602], [9.866, 8.601, 6.012], [5.073, 6.066, 6.166], [10.054, 2.414, 5.656], [10.142, 4.77, 11.498], [2.077, 5.789, 11.83], [4.953, 1.888, 9.187], [2.639, 1.141, 12.347], [5.875, 2.416, 5.375], [7.478, 7.368, 6.204], [3.532, 6.531, 6.206], [8.811, 2.454, 8.286], [4.509, 8.127, 11.662], [6.568, 6.095, 6.74], [9.21, 3.509, 9.432], [2.51, 10.168, 10.151], [3.762, 2.259, 11.908], [2.935, 6.519, 7.726], [3.406, 4.962, 9.799], [10.207, 0.818, 5.318], [3.209, 9.513, 6.19], [3.818, 2.256, 10.281], [10.11, 8.87, 11.492], [8.686, 9.088, 12.262], [10.101, 2.147, 11.696], [8.889, 1.09, 9.166], [2.65, 5.409, 5.392], [6.499, 6.269, 8.362], [6.263, 2.779, 9.619], [4.184, 0.282, 5.814], [2.167, 3.931, 5.933], [0.976, 5.78, 9.412], [8.343, 9.506, 7.831], [10.048, 2.59, 7.266], [7.729, 6.584, 9.336], [5.155, 1.739, 12.559], [9.527, 10.202, 8.728], [7.633, 5.217, 10.173], [0.786, 3.398, 5.23], [3.71, 5.114, 11.424], [2.303, 10.185, 11.755], [10.003, 9.346, 9.978], [4.379, 8.378, 10.054], [0.7, 5.882, 11.01], [2.064, 4.099, 7.568], [3.775, 9.657, 9.249], [3.288, 9.002, 12.368], [1.741, 9.798, 5.594], [9.354, 3.428, 11.055], [8.673, 8.107, 7.036], [3.147, 9.31, 7.792], [10.559, 7.311, 11.501], [5.943, 8.635, 12.263], [7.44, 8.007, 12.038], [3.262, 2.797, 5.528], [2.335, 5.307, 8.638], [7.531, 7.739, 10.43], [1.227, 1.092, 15.026], [6.665, 3.986, 10.665], [7.782, 6.802, 13.013], [0.245, 10.005, 6.128], [4.043, 2.423, 23.598], [5.224, 2.44, 19.933], [6.893, 9.01, 16.402], [1.601, 2.422, 23.659], [9.4, 0.494, 19.504], [2.751, 4.172, 23.233], [9.251, 7.671, 21.644], [1.385, 9.094, 18.127], [0.162, 5.921, 22.134], [9.292, 9.426, 23.594], [4.912, 5.947, 19.837], [2.276, 4.225, 18.3], [7.915, 4.828, 17.73], [5.218, 9.416, 20.021], [2.744, 9.592, 19.5], [9.291, 2.426, 23.597], [6.85, 2.424, 23.652], [2.75, 0.671, 23.232], [6.53, 0.674, 21.833], [4.939, 7.961, 17.899], [7.997, 4.173, 23.226], [3.934, 3.97, 19.516], [1.601, 9.42, 23.657], [0.164, 2.423, 22.128], [9.253, 0.68, 21.641], [4.904, 8.342, 15.916], [4.004, 0.771, 19.449], [7.385, 7.383, 18.761], [10.106, 8.054, 17.749], [2.698, 2.333, 19.9], [2.75, 7.67, 23.234], [7.665, 0.818, 14.568], [1.23, 2.374, 18.427], [5.412, 5.924, 22.124], [6.526, 4.174, 21.835], [7.997, 7.672, 23.226], [10.282, 6.105, 19.864], [5.714, 1.556, 14.427], [4.003, 0.674, 21.647], [5.172, 0.355, 17.858], [6.85, 5.924, 23.65], [4.043, 9.426, 23.604], [9.16, 7.738, 19.588], [4.002, 7.678, 21.647], [3.828, 7.806, 19.579], [8.0, 0.674, 23.224], [1.279, 0.672, 21.843], [0.166, 9.421, 22.128], [3.779, 7.104, 14.853], [6.279, 5.917, 17.966], [2.677, 9.159, 16.452], [5.413, 2.423, 22.125], [7.992, 0.8, 17.988], [0.219, 0.361, 17.89], [10.397, 2.22, 19.92], [1.277, 4.174, 21.847], [1.603, 5.921, 23.665], [4.046, 5.924, 23.601], [10.57, 9.333, 19.981], [6.851, 9.424, 23.652], [5.874, 6.376, 16.085], [2.213, 7.243, 18.546], [9.248, 4.179, 21.642], [3.999, 4.177, 21.644], [9.292, 5.923, 23.606], [8.022, 9.548, 19.782], [1.278, 7.668, 21.845], [6.55, 9.521, 18.374], [5.412, 9.424, 22.129], [2.986, 0.593, 15.833], [10.475, 8.348, 14.868], [6.528, 7.674, 21.835], [4.119, 4.7, 15.633], [4.953, 4.343, 17.766], [9.141, 9.709, 15.909], [3.311, 3.756, 12.375], [6.19, 3.557, 14.672], [0.809, 9.714, 12.205], [2.725, 1.184, 17.682], [0.432, 5.568, 17.704], [5.36, 4.527, 11.36], [1.631, 5.148, 15.211], [4.037, 2.27, 15.305], [1.664, 7.266, 14.041], [7.9, 2.834, 17.764], [1.176, 3.146, 14.997], [10.492, 3.34, 17.206], [8.928, 1.427, 13.155], [6.995, 5.176, 13.835], [4.729, 10.248, 14.954]]}, "run_times": ["melt and quench of 2 cells with the learned potential PET-MAD, 64 runs (162 atoms): 2,483 to 5,645 s each on 4 vCPUs (AMD EPYC, Intel Xeon).", "r²SCAN relaxation, 117 runs (162 atoms): 129 to 1,489 s each on 16 vCPUs (AMD EPYC, Intel Xeon).", "HSE06 single point, 3 runs (162 atoms): 426 to 849 s each on 16 vCPUs (AMD EPYC, Intel Xeon)."]}